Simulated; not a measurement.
{"step": "AlClI3* → AlClI2* + I*", "face": "NiAl(110)", "about": "Part of a network of reactions for the thermal atomic layer deposition of NiAl on itself. The slab was cut from the crystal at rev-vdW-DF2's lattice (a = 2.881 Å), and is 6.2 Å thick, with its lowest 50% of atoms held and Al and Ni outermost. In rev-vdW-DF2 it had the lowest surface energy of 8 endings of 5 low-index faces that aren't polar, each in its smallest cell, at chemical potentials midway between those of the film's equilibria with its two neighbouring solids. In rev-vdW-DF2's tests of this slab with Cl, CO and an adatom, a finer k-mesh than the energies' moved an energy of adsorption by up to 0.02 eV (1.2%), a wider cell (where the site was the same) by 0.01 eV (1.1%), and more held layers by 0.04 eV (2.9%), where the percentages are of those energies' mean size.", "method": "Plane-wave PAW DFT in our DFT code. rev-vdW-DF2 made the structures and vibrations, from starts that learned potentials proposed, and r²SCAN+rVV10, optB88-vdW and RPBE are single points on those structures. optB88-vdW is close kin to rev-vdW-DF2, so their agreement shows little, and RPBE has no dispersion, so it binds large fragments too weakly. A star marks what is adsorbed. Each fragment is alone in its cell on a clean face, where a film that grows is crowded and rough. Energies are electronic, with no zero-point energy unless they say so. The slab is Al32Ni32, with its lowest 32 atoms held, in a cell of 0.94 nm² by 22.5 Å, with a dipole correction. Its k-mesh is 2×2 shifted for structures and 3×3 for energies, which are extrapolated from a Gaussian smearing of 0.2 eV. Each energy had a search for lower electronic states. rev-vdW-DF2's also tested for a magnet, and the other methods have spin only where it found one. Wavenumbers are with the slab held still, so by the reduced mass the stretch of a bond to one of its atoms is too low, by up to about half where that atom is much the lighter. Reactants and products are each at their lowest found, and apart, from runs that aren't among those timed here. Atoms count as bonded within 1.22 times the sum of their covalent radii plus 0.1 Å, and hollows of different stacking aren't told apart.", "search": "The learned potential PET-MAD began 18 scans and 40 guesses with the bonds half made, and refined the lowest, which it also tried at 24 other places. Another learned potential climbed from 32 copies of the lowest tops. DFT tried 2 of the lowest paths, and a lower one may exist. Moves between sites and conformers are taken to be faster than the step. One calculator jumped between all these structures, which is the likely cause of any warning on its trajectory's energy.", "known_errors": ["Against 15 barriers of small molecules on Ru, Rh, Ir and NiAl, derived from measurements (three are those of functionals that match molecular beams, one of them RPBE), the mean absolute error was 0.41 eV (46% of the mean size) in rev-vdW-DF2, 0.50 (55%) in r²SCAN+rVV10, 0.35 (39%) in optB88-vdW and 0.16 (18%) in RPBE. On average rev-vdW-DF2 put the 7 from the gas 0.56 eV (77%) too low, the 5 splittings on the surface 0.29 eV (31%) too low and the 3 recombinations 0.28 eV (22%) too high. In rev-vdW-DF2, 29 differences between them of over 0.2 eV (0.87 on average) were 58% off, and 86% had the right sign. So rev-vdW-DF2 missed our pass mark (0.2 eV and 25%, with differences under 50% off and 85% right in sign). RPBE met it. Trends between faces are barely tested. No measured case had a halogen, a precursor or a large ligand, or was on Mo or a silicide.", "In all 26 whole reactions that were checked against tabulated enthalpies (of metal halides, carbonyls and RuO₄), all four methods put the way from the gaseous precursor to the film too far uphill, by a mean 1.6 to 1.9 eV a molecule (47% to 57% of the mean size). Their spread doesn't show this error, and how it's shared among the steps is unknown.", "A random 162 steps were searched again on PET-MAD alone, about three times as hard and from another seed. In rev-vdW-DF2 its top was over 0.1 eV lower (about 14% of a typical barrier) in 24, and that much higher in 11. Only 10 of the lower ones were converged saddles that lead to the products, and those were at most 0.5 eV lower.", "As a test of the program alone, VASP made r²SCAN+rVV10 single points on the same structures for 1099 steps of smaller fragments without spin. Its barriers differed from our DFT code's by a mean 0.004 eV (0.6% of their mean size), and by at most 0.03."], "outcome": "The top is a saddle that was converged on DFT's forces, with a negative curvature along its mode. DFT relaxations from its two sides gave the structures before and after it. Those could stop at 0.05 eV/Å, so either may be a shelf and no true minimum.", "top_above_the_reactants_eV": {"rev-vdW-DF2": 0.0, "r²SCAN+rVV10": 0.02, "optB88-vdW": -0.01, "RPBE": -0.01, "range": "0.03 eV, of values near zero (0.03 eV without RPBE)"}, "reaction_energy_eV": {"rev-vdW-DF2": -0.06, "r²SCAN+rVV10": 0.02, "optB88-vdW": -0.13, "RPBE": -0.24, "range": "0.26 eV, 231% of their mean size (0.15 eV without RPBE)", "signs": "too near zero to tell"}, "rates": {"about": "By transition-state theory, at kT/h over the highest in free energy of the top and the two sides, with no tunnelling, diffusion or count of equivalent paths. Where two fragments meet, a constant is per site, and is to be multiplied by both coverages. The adsorbate's atoms vibrate harmonically on a rigid slab, with imaginary modes and those under 50 cm⁻¹ raised to that, which understates the entropy of what is loosely bound.", "°C": [200, 300, 400], "forward": {"rev-vdW-DF2_zero_point_change_to_the_top_eV": 0.0, "rev-vdW-DF2_prefactor_over_the_top_at_300_°C_per_s": "1.6e+12", "log10_rate_constant_per_s": {"rev-vdW-DF2": [12.3, 12.3, 12.3], "r²SCAN+rVV10": [12.0, 12.1, 12.1], "optB88-vdW": [12.4, 12.4, 12.3], "RPBE": [12.3, 12.3, 12.3], "range": [0.4, 0.3, 0.2], "range_without_RPBE": [0.4, 0.3, 0.2]}}, "backward": {"rev-vdW-DF2_zero_point_change_to_the_top_eV": 0.0, "rev-vdW-DF2_prefactor_over_the_top_at_300_°C_per_s": "1.3e+12", "log10_rate_constant_per_s": {"rev-vdW-DF2": [11.5, 11.6, 11.7], "r²SCAN+rVV10": [12.2, 12.2, 12.2], "optB88-vdW": [11.0, 11.2, 11.3], "RPBE": [9.7, 10.1, 10.4], "range": [2.5, 2.1, 1.8], "range_without_RPBE": [1.2, 1.0, 0.9]}}}, "in_rev-vdW-DF2": {"apart": {"AlClI3*": "Al to 2 Al and 2 Ni; I to 2 Al and 2 Ni (×2); I to 1 Al", "AlClI2*": "Al to 2 Al and 1 Ni; Cl to 1 Al; I to 1 Al; I to 1 Ni", "I*": "I to 2 Al and 2 Ni"}, "along_the_path": {"before": {"eV_against_the_top_on_the_structures_mesh": 0.0, "parting_Al1–I5_Å": 3.13, "bonded": "Al to 2 Al and 2 Ni; I to 2 Al and 2 Ni (×2); I to 1 Al"}, "top": {"eV_against_the_top_on_the_structures_mesh": 0.0, "parting_Al1–I5_Å": 3.29, "bonded": "Al to 2 Al and 2 Ni; I to 1 Al and 1 Ni; I to 1 Al; I to 2 Al and 2 Ni"}, "after": {"eV_against_the_top_on_the_structures_mesh": -0.18, "parting_Al1–I5_Å": 4.45, "bonded": "Al to 1 Ni; I to 1 Ni; I to 1 Al; I to 2 Al and 2 Ni"}}, "at_the_top": {"bonds_to_the_slab_Å": {"Al1–Ni(s)": [2.41, 2.56], "Al1–Al(s)": [2.92, 2.93], "I3–Ni(s)": [2.63], "I3–Al(s)": [2.93], "I4–Al(s)": [3.16], "I5–Ni(s)": [2.62, 2.75], "I5–Al(s)": [2.96, 3.07]}, "own_bonds_Å": {"Al1–Cl2": 2.15, "Al1–I3": 3.08, "Al1–I4": 2.6}, "bader_charge_e": -0.47, "bader_charges_e": {"Al1": 1.79, "Cl2": -0.81, "I3": -0.41, "I4": -0.67, "I5": -0.38}, "work_function_eV": {"clean": 4.89, "with_it": 4.96}, "d_band_centre_of_the_bonded_atoms_when_clean_eV": -1.53, "largest_move_of_a_slab_atom_Å": 0.2, "wavenumbers_cm-1": "18 22 26 37 46 64 67 75 79 100 107 134 161 305 473", "structure_Å": "Al1 0.00 0.00 2.01; Cl2 1.49 -0.74 3.37; I3 -1.50 -2.68 2.28; I4 -1.84 1.38 3.21; I5 1.82 2.75 2.11; Al(s) -1.64 1.43 0.05; Al(s) 1.86 -1.03 -0.01; Ni(s) 0.88 1.28 -0.03; Ni(s) -0.66 -0.91 -0.13; Al(s) 0.19 -3.35 -0.02; Ni(s) -2.38 -3.28 -0.12; Al(s) 0.05 3.78 -0.04; Al(s) 3.49 1.34 -0.05; Ni(s) 2.63 3.76 -0.17"}}, "doubts": ["Some of these results are doubtful; see the notes after them."], "notes_on_the_results": {"doubts": ["AlClI2* has a pose 0.20 eV lower in rev-vdW-DF2 that counts as broken, though its Al–I distance is only 3.44 Å, so its energy depends on where a bond is taken to end.", "On a rigid slab the saddle has no imaginary mode, so its lowest one is left out of the rates."]}, "run_times": ["a search for a fragment's poses with the learned potential PET-MAD (69 atoms): 654 s on 16 vCPUs (AMD EPYC).", "a search for a step's saddles with the learned potential PET-MAD (69 atoms): 541 s on 16 vCPUs (AMD EPYC).", "rev-vdW-DF2 search for a saddle and its ends in our DFT code, with the learned potential PET-MAD choosing the steps, 2 runs (69 atoms): 240 to 410 s each on 16 vCPUs (AMD EPYC, Intel Xeon).", "rev-vdW-DF2 relaxation of a slab in our DFT code (64 atoms): 23 s on 16 vCPUs (AMD EPYC).", "rev-vdW-DF2 single point on a slab in our DFT code, with a search for lower electronic states, 3 runs (64 to 69 atoms): 11 to 226 s each on 16 vCPUs (AMD EPYC).", "r²SCAN+rVV10 single point on a slab in our DFT code, with a search for lower electronic states, 2 runs (64 to 69 atoms): 71 to 141 s each on 16 vCPUs (AMD EPYC).", "optB88-vdW single point on a slab in our DFT code, with a search for lower electronic states, 2 runs (64 to 69 atoms): 18 to 49 s each on 16 vCPUs (AMD EPYC).", "RPBE single point on a slab in our DFT code, with a search for lower electronic states, 2 runs (64 to 69 atoms): 17 to 43 s each on 16 vCPUs (AMD EPYC).", "searches for saddles and their ends with a learned potential, and not DFT (69 atoms): 15 s on one shared H100.", "rev-vdW-DF2 force constants of an adsorbate by finite differences in our DFT code (69 atoms): 354 s on 16 vCPUs (AMD EPYC)."]}